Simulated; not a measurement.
{"material": "amorphous SiO₂/largely crystalline HfO₂ with an oxide layer of 75% Dy and 25% Ce", "family": "dipole layers between amorphous silica and largely crystalline hafnia", "design": {"dopant": "Ce", "codopant": "Dy", "share": 75}, "added_cations_1e14_per_cm2": {"Ce": 1.81, "Dy": 5.44}, "method": "Learned potentials made this structure. NEP89 quenched the two films, and PET-MAD relaxed them, and then, with every mass set to 25 u, melted the middle of the stack at 5000 K, held it at 3200 K for 4.5 ps, cooled it to 1400 K in 9 ps and then to 100 K, and relaxed it. r²SCAN in our DFT code at 500 eV (PAW, Γ point, dipole correction) then relaxed it for up to 12 steps, towards 0.12 eV/Å. Atoms tagged 0 stayed where the potentials put them, and those tagged 2 moved as one body. The undoped stacks' and crystalline oxides' values were calculated beforehand in our DFT code, with the same PAW files. A threshold shift is the vacuum step of a blank, which is the same stack with a layer of HfO₂, less this stack's. The learned potential is poor for open 4f shells, so it melted Y in place of Dy, and only the DFT relaxation tells the two apart. There Dy is trivalent, with its 4f electrons held in the core, so their levels are left out of the gap.", "check_against_measurements": "This method missed its check: for six elements, differences between mean shifts were 0.32 V off, where 0.25 was allowed and predicting no change gives 0.44. That supports a large change's direction, and not its size. The other quantities are unchecked. No measured shift was compared for Ce. Measured with Dy alone, in other stacks: about −0.25 V from a 1 nm cap, of which an unknown share reached the interface (Van Elshocht et al., Journal of Vacuum Science and Technology B 27, 209, 2009).", "limits": "There is no silicon channel, gate metal or fixed charge, and the layer was put at the interface by hand. The potentials have no explicit long-range electrostatics. PET-MAD's energies favour large dipoles more than r²SCAN's do, so it probably exaggerates differences between layers. The slab's free faces can set its gap. The melt's height is fixed by an assumed volume for each oxide, which the added thickness mostly repeats.", "note": "This is one small glass. Its step scatters from glass to glass by 0.6 to 1.2 V, depending on the layer, so only the mean of many is a prediction. A state's shares are as our DFT code divides it among the atoms, and another division would give other shares.", "caution": "Some of these results are doubtful; see the notes after them.", "zero_of_the_shifts": "The blank only adds HfO₂ to HfO₂, which should shift nothing, yet its vacuum step lies 0.26 ± 0.05 V from that of the stack with no layer, for an unknown cause. So the zero of these shifts is unsure by about that much, and those from the blank were mostly more negative than the measured ones.", "threshold_shift_of_all_cells_V": {"mean": -0.515, "standard_error": 0.065, "cells": 123, "mean_from_the_stack_with_no_layer": -0.246}, "r2SCAN": {"vacuum_step_hafnia_less_silica_eV": -1.003, "slab_gap_eV": 1.435, "highest_filled_state_shares": {"Si": 0.0, "O": 0.96, "Hf": 0.04, "Dy": 0.0, "Ce": 0.0}, "lowest_empty_state_shares": {"Si": 0.0, "O": 0.04, "Hf": 0.0, "Dy": 0.0, "Ce": 0.96}, "threshold_shift_V": -0.775, "largest_force_left_eV_per_angstrom": 0.655, "dopants": {"Ce": {"effective_coordination_number": 6.32, "oxygen_bond_angstrom": 2.307, "share_of_its_oxygens_on_Si": 0.27, "share_of_its_oxygens_on_Hf": 0.64}, "Dy": {"effective_coordination_number": 4.72, "oxygen_bond_angstrom": 2.226, "share_of_its_oxygens_on_Si": 0.5, "share_of_its_oxygens_on_Hf": 0.62}}, "Si_O_Si_bridges": 40, "oxygens_on_one_Si": 16, "O_O_bonds": 0}, "structure_from_the_learned_potentials": {"cell_angstrom": [10.5, 10.5, 29.0], "elements": "Si O O Si O O O O O O O O O O Si O O O O Si O Si O Si O O O Si O O Si O Si Si O O O O O Si O O Si Si Si Si Si O O O O O O Si Si O O O Si Si Si Si O O O O O O Si Si O O O O O Hf O O Hf Hf O O O Hf Hf O Hf O Hf O O Hf O O O O O O O O O O Hf Hf O Hf O Hf Hf Hf O O Hf O O O O O O O O Hf O O O O O O Hf O O Hf O Hf Hf O Hf O Hf Hf Hf O O O O Dy Dy O O Dy O O O Dy Dy O Dy O O O O Ce O O Ce", "tags": "011000001100101101111111010100100110011011101011111001101100001100000110122221121212221222111222221221211121111121112211121121211222111122212122111111111111111111111", "positions_angstrom": [[5.218, 5.362, 7.857], [3.091, 8.418, 13.218], [8.398, 3.497, 9.415], [4.324, 3.213, 5.968], [1.137, 1.319, 5.784], [6.629, 0.207, 5.986], [0.399, 10.289, 7.938], [4.559, 6.758, 7.298], [4.69, 4.374, 11.714], [4.36, 1.957, 11.405], [2.836, 3.386, 5.326], [2.194, 7.564, 6.514], [1.324, 6.628, 12.204], [7.838, 1.337, 8.104], [1.655, 3.002, 9.237], [9.366, 6.041, 9.992], [4.456, 1.588, 6.097], [8.759, 9.144, 9.226], [7.539, 3.638, 13.13], [0.583, 0.517, 10.569], [5.434, 5.562, 9.451], [4.605, 9.661, 9.305], [3.902, 10.091, 10.707], [7.15, 9.91, 12.942], [0.028, 6.51, 5.366], [4.911, 0.864, 17.277], [10.154, 7.907, 7.519], [2.872, 6.972, 12.526], [5.563, 3.87, 5.092], [4.366, 4.037, 7.391], [3.532, 3.324, 11.37], [4.326, 9.26, 6.145], [7.028, 4.199, 5.794], [9.506, 4.751, 9.05], [3.32, 5.985, 13.78], [3.38, 8.829, 8.51], [7.637, 2.713, 6.002], [6.077, 9.012, 9.741], [5.728, 0.004, 12.544], [1.472, 2.885, 6.062], [4.033, 6.847, 11.35], [6.557, 6.026, 11.922], [7.513, 9.71, 10.116], [0.607, 7.782, 6.196], [5.204, 5.73, 11.049], [0.201, 0.11, 6.317], [5.561, 9.915, 16.784], [8.051, 0.458, 13.815], [9.743, 1.251, 10.026], [4.648, 9.429, 15.572], [3.34, 0.595, 13.372], [1.792, 2.91, 7.654], [9.182, 0.542, 6.005], [7.407, 5.262, 13.16], [8.34, 1.864, 9.527], [9.522, 5.233, 7.415], [7.333, 0.843, 10.38], [2.964, 3.689, 9.894], [10.381, 8.952, 8.751], [7.81, 1.194, 6.502], [5.103, 0.162, 6.538], [3.623, 8.076, 7.084], [0.384, 3.96, 9.476], [7.911, 9.202, 11.646], [5.194, 0.178, 8.146], [0.514, 9.245, 5.481], [6.644, 5.122, 7.089], [0.252, 3.848, 5.589], [9.777, 5.136, 5.828], [4.266, 0.493, 12.04], [2.316, 3.412, 12.427], [8.309, 4.967, 5.106], [3.359, 1.67, 19.63], [5.5, 8.423, 22.083], [5.501, 5.704, 21.899], [2.003, 6.958, 23.481], [2.002, 5.705, 21.899], [6.383, 6.218, 18.798], [9.046, 4.946, 19.521], [5.498, 1.703, 23.472], [7.463, 3.225, 15.992], [3.748, 0.41, 23.837], [3.926, 9.371, 20.283], [7.249, 9.54, 22.369], [0.25, 4.296, 22.386], [1.997, 3.178, 22.09], [2.136, 8.452, 19.557], [7.246, 2.85, 23.906], [8.997, 1.703, 23.475], [8.999, 3.181, 22.094], [1.997, 4.254, 18.078], [8.412, 2.461, 14.47], [9.24, 7.113, 19.049], [7.249, 8.104, 23.903], [1.993, 0.454, 21.886], [9.004, 5.709, 21.905], [8.996, 0.456, 21.886], [2.002, 8.425, 22.082], [8.984, 5.242, 17.416], [0.247, 2.849, 23.908], [5.498, 0.452, 21.885], [4.979, 6.573, 16.371], [3.749, 4.293, 22.379], [4.845, 0.572, 19.446], [7.074, 9.122, 20.266], [5.489, 7.726, 19.706], [3.751, 8.106, 23.902], [8.988, 8.951, 19.73], [6.702, 5.501, 16.597], [1.989, 3.138, 19.682], [1.595, 0.334, 15.626], [3.736, 4.205, 20.214], [5.5, 6.956, 23.482], [6.936, 8.639, 13.944], [7.344, 4.347, 20.312], [5.43, 4.177, 17.51], [7.246, 0.408, 23.842], [3.753, 5.661, 23.854], [7.135, 10.185, 16.431], [9.167, 10.456, 18.496], [2.077, 9.816, 18.211], [3.75, 9.541, 22.365], [9.559, 1.46, 16.242], [0.364, 9.158, 20.307], [7.251, 5.662, 23.859], [6.576, 5.678, 14.53], [9.001, 8.427, 22.091], [8.131, 7.306, 16.174], [10.097, 6.933, 17.07], [5.5, 3.177, 22.087], [0.258, 5.662, 23.862], [1.996, 1.703, 23.474], [10.177, 8.911, 16.533], [5.571, 4.018, 19.44], [8.544, 9.017, 15.255], [0.289, 4.26, 20.263], [0.251, 9.543, 22.367], [0.245, 0.408, 23.842], [9.003, 6.96, 23.487], [0.484, 0.175, 17.361], [7.249, 4.295, 22.384], [1.304, 7.185, 18.2], [3.747, 2.85, 23.903], [0.254, 8.106, 23.901], [0.678, 0.446, 12.139], [3.409, 1.36, 15.46], [1.379, 9.755, 13.713], [9.899, 8.681, 13.792], [2.324, 3.293, 15.4], [9.692, 7.285, 11.797], [5.47, 9.135, 18.226], [9.075, 3.144, 18.556], [0.997, 1.929, 18.266], [5.014, 7.524, 14.444], [7.788, 1.653, 17.704], [8.878, 5.908, 13.118], [2.989, 5.975, 17.353], [6.207, 2.057, 19.351], [0.889, 5.769, 15.989], [1.694, 1.49, 9.882], [10.106, 3.485, 14.559], [0.129, 3.472, 16.857], [0.62, 9.296, 10.174], [3.681, 7.035, 19.219], [1.451, 4.592, 13.936]]}, "structure_after_r2SCAN": {"cell_angstrom": [10.5, 10.5, 29.0], "elements": "Si O O Si O O O O O O O O O O Si O O O O Si O Si O Si O O O Si O O Si O Si Si O O O O O Si O O Si Si Si Si Si O O O O O O Si Si O O O Si Si Si Si O O O O O O Si Si O O O O O Hf O O Hf Hf O O O Hf Hf O Hf O Hf O O Hf O O O O O O O O O O Hf Hf O Hf O Hf Hf Hf O O Hf O O O O O O O O Hf O O O O O O Hf O O Hf O Hf Hf O Hf O Hf Hf Hf O O O O Dy Dy O O Dy O O O Dy Dy O Dy O O O O Ce O O Ce", "tags": "011000001100101101111111010100100110011011101011111001101100001100000110122221121212221222111222221221211121111121112211121121211222111122212122111111111111111111111", "positions_angstrom": [[5.218, 5.362, 7.857], [2.948, 8.321, 13.039], [8.416, 3.461, 9.417], [4.324, 3.213, 5.968], [1.137, 1.319, 5.784], [6.629, 0.207, 5.986], [0.399, 10.289, 7.938], [4.559, 6.758, 7.298], [4.78, 4.258, 11.671], [4.526, 1.828, 11.402], [2.836, 3.386, 5.326], [2.194, 7.564, 6.514], [1.413, 6.377, 11.958], [7.838, 1.337, 8.104], [1.67, 2.956, 9.241], [9.348, 6.01, 9.924], [4.456, 1.588, 6.097], [8.754, 9.164, 9.117], [7.764, 3.381, 12.933], [0.565, 0.494, 10.608], [5.487, 5.521, 9.44], [4.624, 9.631, 9.274], [3.92, 10.017, 10.677], [7.206, 9.624, 12.846], [0.028, 6.51, 5.366], [4.96, 0.483, 16.868], [10.154, 7.907, 7.519], [2.886, 6.859, 12.42], [5.563, 3.87, 5.092], [4.366, 4.037, 7.391], [3.65, 3.172, 11.33], [4.326, 9.26, 6.145], [7.028, 4.199, 5.794], [9.519, 4.7, 9.028], [3.287, 5.863, 13.683], [3.38, 8.829, 8.51], [7.637, 2.713, 6.002], [6.084, 8.946, 9.657], [5.767, -0.278, 12.511], [1.472, 2.885, 6.062], [4.247, 6.773, 11.451], [6.721, 5.827, 11.886], [7.513, 9.655, 10.032], [0.607, 7.782, 6.196], [5.333, 5.61, 11.042], [0.201, 0.11, 6.317], [5.631, 9.513, 16.441], [8.125, 0.176, 13.673], [9.72, 1.232, 10.09], [4.798, 8.848, 15.281], [3.418, 0.472, 13.319], [1.792, 2.91, 7.654], [9.182, 0.542, 6.005], [7.656, 4.999, 13.04], [8.327, 1.824, 9.542], [9.522, 5.233, 7.415], [7.314, 0.772, 10.358], [3.032, 3.567, 9.881], [10.381, 8.952, 8.751], [7.81, 1.194, 6.502], [5.103, 0.162, 6.538], [3.623, 8.076, 7.084], [0.414, 3.943, 9.49], [7.952, 9.038, 11.499], [5.194, 0.178, 8.146], [0.514, 9.245, 5.481], [6.644, 5.122, 7.089], [0.252, 3.848, 5.589], [9.777, 5.136, 5.828], [4.357, 0.35, 12.012], [2.456, 3.222, 12.406], [8.309, 4.967, 5.106], [3.743, 1.589, 19.195], [5.569, 8.149, 21.78], [5.57, 5.43, 21.595], [2.072, 6.684, 23.177], [2.071, 5.43, 21.595], [6.76, 6.196, 18.368], [9.081, 4.508, 19.217], [5.567, 1.429, 23.169], [7.527, 2.726, 15.778], [3.817, 0.136, 23.533], [4.021, 9.004, 20.02], [7.318, 9.266, 22.066], [0.319, 4.021, 22.083], [2.066, 2.904, 21.787], [2.26, 8.009, 19.331], [7.315, 2.576, 23.603], [9.066, 1.429, 23.171], [9.068, 2.907, 21.79], [2.036, 3.894, 17.898], [8.551, 2.121, 14.276], [9.448, 6.679, 18.827], [7.318, 7.83, 23.599], [2.062, 0.18, 21.582], [9.073, 5.435, 21.602], [9.065, 0.182, 21.582], [2.071, 8.151, 21.779], [9.232, 4.836, 17.143], [0.316, 2.575, 23.604], [5.567, 0.178, 21.581], [5.06, 6.099, 16.107], [3.818, 4.019, 22.076], [4.88, 0.081, 18.998], [7.169, 8.776, 19.968], [5.633, 7.352, 19.448], [3.82, 7.832, 23.598], [9.084, 8.49, 19.467], [6.781, 5.176, 16.531], [2.082, 2.789, 19.5], [1.798, 0.293, 15.605], [3.777, 3.922, 19.984], [5.57, 6.682, 23.178], [7.137, 8.298, 13.782], [7.267, 3.973, 19.95], [5.586, 3.843, 17.499], [7.315, 0.134, 23.538], [3.822, 5.387, 23.55], [7.209, 9.816, 16.171], [9.284, 9.931, 18.146], [2.332, 9.462, 18.047], [3.82, 9.267, 22.062], [9.702, 1.037, 15.979], [0.462, 8.84, 19.994], [7.32, 5.387, 23.556], [6.851, 5.368, 14.425], [9.07, 8.153, 21.788], [8.366, 7.059, 16.008], [10.258, 6.591, 16.836], [5.569, 2.903, 21.784], [0.327, 5.388, 23.559], [2.065, 1.429, 23.17], [10.537, 8.574, 16.181], [5.511, 3.168, 19.328], [8.738, 8.77, 15.114], [0.355, 3.908, 19.981], [0.32, 9.269, 22.064], [0.314, 0.134, 23.539], [9.072, 6.686, 23.184], [0.7, -0.231, 17.24], [7.318, 4.021, 22.081], [1.474, 6.837, 17.943], [3.816, 2.576, 23.599], [0.324, 7.832, 23.598], [0.684, 0.422, 12.176], [3.541, 1.389, 15.28], [1.423, 9.68, 13.719], [10.006, 8.517, 13.558], [2.412, 3.226, 15.31], [9.799, 7.193, 11.689], [5.509, 8.823, 17.937], [9.157, 2.732, 18.299], [1.1, 1.519, 18.21], [5.232, 7.057, 14.168], [7.945, 1.192, 17.455], [9.134, 5.642, 12.958], [3.072, 5.555, 17.065], [6.41, 1.332, 19.104], [1.039, 5.501, 15.724], [1.672, 1.442, 9.883], [10.238, 3.194, 14.453], [0.311, 3.044, 16.637], [0.585, 9.271, 10.192], [3.859, 6.669, 18.902], [1.409, 4.491, 13.721]]}, "notes_on_the_results": {"known_limit": "Where our DFT code holds a lanthanide's 4f shell in the core, it uses pslibrary's PAW files with an added f projector. That projector was set by agreement with VASP, so a repeat in VASP isn't wholly independent. "}, "run_times": ["melt and quench of 2 cells with the learned potential PET-MAD, 64 runs (165 atoms): 2,135 to 6,013 s each on 4 vCPUs (AMD EPYC, Intel Xeon).", "r²SCAN relaxation in our DFT code, 128 runs (165 atoms): 300 to 4,334 s each on 16 vCPUs (AMD EPYC, Intel Xeon).", "HSE06 single point in our DFT code, 4 runs (165 atoms): 596 to 1,143 s each on 16 vCPUs (AMD EPYC, Intel Xeon)."]}